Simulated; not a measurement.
{"material": "amorphous Si₇₅Y₂₅ oxide", "nominal_atomic_percent": {"O": 65.22, "Si": 26.09, "Y": 8.7}, "how_its_cells_were_made": "The learned potential PET-MAD-S 1.6 cooled 6 melts of about 100 atoms (starting temperature 3800 to 4400 K) at 83 to 96 K/ps, with its pressure corrected to DFT's, to 45% of their starting temperature, and then to 300 K in a few ps. VASP, in r²SCAN+rVV10 without spin, then relaxed each glass's atoms and volume at 0 K. Springs kept the hot anions from pairing. So fast a quench leaves more disorder than a real glass has, and the composition may really crystallise or unmix.", "cell": "Number 5 of 6. One cell's values scatter about the glass's.", "atoms_in_the_cell": {"O": 67, "Si": 26, "Y": 10}, "structure": {"method": "A learned potential's quench, last relaxed in r²SCAN+rVV10 by our DFT code.", "cubic_cell_side_angstrom": 11.142, "positions_angstrom": {"O": [[2.42, 4.54, 8.8], [9.32, 1.55, 9.22], [10.71, 9.53, 8.8], [4.77, 4.78, 4.31], [2.44, 5.87, 1.38], [7.91, 0.8, 7.12], [0.22, 6.32, 2.73], [9.31, 5.44, 4.6], [9.51, 2.5, 3.25], [5.66, 9.55, 9.95], [0.28, 9.15, 3.97], [0.55, 0.54, 9.72], [10.59, 2.17, 0.82], [10.39, 8.91, 6.3], [9.06, 9.05, 1.95], [8.17, 9.19, 7.84], [9.19, 10.54, 4.56], [7.58, 6.47, 9.03], [3.87, 7.85, 0.24], [2.38, 7.97, 2.86], [11.05, 5.11, 9.37], [7.34, 3.13, 5.68], [9.87, 7.14, 8.11], [4.87, 9.0, 6.84], [8.86, 8.07, 4.29], [10.75, 9.94, 0.27], [2.41, 10.57, 2.95], [2.76, 9.37, 5.27], [1.0, 3.63, 2.38], [3.8, 1.71, 3.36], [6.24, 9.59, 1.44], [5.59, 2.73, 0.05], [4.4, 5.23, 10.96], [6.77, 7.48, 0.06], [0.32, 7.51, 10.34], [2.0, 9.58, 10.09], [1.43, 3.45, 10.9], [6.98, 4.83, 10.88], [6.76, 0.67, 9.41], [3.99, 10.95, 8.52], [0.42, 2.81, 8.52], [4.87, 6.49, 2.2], [4.09, 0.06, 1.24], [3.91, 6.63, 8.48], [7.85, 6.92, 6.32], [3.01, 5.15, 6.43], [0.23, 2.64, 5.46], [8.05, 2.82, 1.04], [2.34, 1.46, 6.91], [4.1, 2.28, 8.81], [9.11, 6.31, 0.21], [7.19, 2.99, 8.44], [6.98, 0.84, 4.07], [5.22, 9.31, 4.13], [5.9, 4.77, 7.26], [6.91, 6.36, 3.85], [8.66, 4.74, 7.36], [8.17, 9.79, 10.78], [8.85, 0.42, 1.59], [4.15, 7.15, 5.12], [1.33, 6.78, 7.92], [2.24, 5.57, 4.08], [4.95, 1.12, 6.5], [10.88, 0.8, 7.16], [1.05, 0.2, 5.0], [6.26, 4.21, 2.3], [1.95, 1.45, 1.31]], "Si": [[6.68, 3.62, 0.81], [10.0, 9.18, 4.76], [1.05, 3.95, 9.45], [1.82, 6.48, 2.76], [4.29, 8.75, 5.37], [3.56, 5.68, 5.02], [1.64, 10.01, 4.29], [3.78, 1.18, 7.63], [10.83, 1.4, 8.68], [9.26, 2.02, 1.73], [8.41, 6.29, 7.68], [3.89, 6.32, 0.8], [0.13, 6.66, 9.03], [7.69, 6.28, 10.66], [8.27, 6.6, 4.75], [9.22, 10.18, 0.82], [3.08, 0.81, 2.27], [0.92, 1.35, 6.12], [0.96, 2.71, 1.12], [6.71, 9.09, 11.11], [9.7, 8.89, 7.76], [5.74, 5.49, 3.14], [0.51, 10.09, 10.02], [2.69, 5.84, 7.87], [7.23, 3.93, 7.07], [7.84, 1.51, 8.57]], "Y": [[11.0, 4.24, 3.99], [6.33, 10.37, 7.7], [7.32, 9.98, 3.35], [3.72, 8.68, 9.23], [5.45, 2.19, 4.66], [5.06, 4.22, 9.25], [4.08, 9.09, 2.08], [10.52, 7.53, 1.15], [8.83, 1.49, 5.16], [4.84, 0.82, 10.44]]}}, "density": {"method": "The volume that VASP's r²SCAN+rVV10 gave after the learned potential's quench.", "known_error": "It was 4% from the measured density (root mean square) in 45 oxide glasses and dense films.", "g_per_cm3": 3.23}, "thermal_conductivity": {"method": "Calculated by the harmonic theory of Allen and Feldman, in r²SCAN+rVV10 without spin, by our plane-wave PAW DFT code. That relaxed the cell's atoms again at its volume, to 0.003 eV/Å, and found its force constants by perturbation theory, at 500 eV and Γ. They were interpolated to 4×4×4 wavevectors, with the long-ranged forces of the Born charges. A mode's diffusivity sums its couplings to the others by the heat flux, and we gave that sum's delta function a Gaussian's standard deviation of 1.3 meV, which is four spacings of the lower half of the modes. The modes have Bose–Einstein statistics, and the structure is frozen at every temperature. Anharmonicity, the long free paths of sound waves, any electrons' heat and a film's interfaces are left out.", "known_error": "It usually reads low, and it failed its check on films. For about 55 bulk oxide glasses at room temperature, it gave a median 0.8 of the measured value, and 0.65 to 1.1 for eight in ten. About a quarter of those were measured as diffusivities, which we multiplied by our own heat capacities. For 19 oxide and nitride films the median was 0.8 too, but that range was 0.5 to 1.6, and it predicted the changes between one laboratory's films no better than assuming none. In–Zn and In–Ga–Zn oxides read 0.45 to 0.75, and no oxide of Hf or Zr could be checked. Other temperatures are nearly unchecked, and the cold values can be much lower still, as Si₃N₄'s was at 100 K.", "at_300_k_w_per_m_k": 0.829, "along_x_y_and_z_at_300_k_w_per_m_k": [0.83, 0.851, 0.808], "by_temperature_w_per_m_k": {"100 K": 0.437, "150 K": 0.592, "200 K": 0.698, "250 K": 0.773, "300 K": 0.829, "400 K": 0.906, "500 K": 0.955, "600 K": 0.986}}, "dielectric_response": {"method": "Perturbation theory in r²SCAN+rVV10 by our DFT code, on a shifted 2×2×2 mesh, with the ions' part from the harmonic modes at Γ. One soft mode can dominate that part in a cell.", "known_error": "These weren't themselves checked against measurements. In 356 oxide cells both constants were a median 2% above those of a method in VASP, whose static constant erred by about 25% against measured oxides. That one was 1.6 to 1.8 times too high for five of nine films with much La or Zr, and only 0.4 to 0.6 of the four highest measured constants, those of Nb₂O₅, SrTa₂O₆, LaLuO₃ and a bismuth borate.", "electronic_dielectric_constant": 2.7, "static_dielectric_constant": 7.37, "mean_born_charges_e": {"O": -1.82, "Si": 3.32, "Y": 3.6}}, "run_times": ["r²SCAN+rVV10 relaxation, perturbation theory with a field and Allen–Feldman sums in our DFT code (103 atoms): 460 s on 16 vCPUs (AMD EPYC)."]}